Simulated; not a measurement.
{"formula": "BaPbO3", "space_group": "Imma", "property": "spin–orbit splittings at the band edges", "method": {"name": "r²SCAN with spin–orbit coupling", "program": "dft", "known_error": "In our tests on 11 semiconductors with no atom heavier than tellurium, r²SCAN's split-off energies were typically 5% under the measured ones (in Carrier and Wei, arXiv:cond-mat/0403409), while its gaps are usually too narrow, and its spin splittings have had only one test against measurement (Sakano et al., arXiv:1205.3005)."}, "notes": ["The bands, and so the gap, were made self-consistent with spin–orbit coupling, with no atom moved.", "The crystal has an inversion, which with time reversal keeps every level twofold, so no band's spins are split."], "caution": "The crystal's structure or ground state is in some doubt; see the notes after the results.", "values": {"r²SCAN_gap_without_the_coupling_eV": 0.29, "r²SCAN_gap_with_the_coupling_eV": 0.27, "valence_top_at": "Γ", "conduction_bottom_at": "Γ", "valence_spin_splitting_meV": 0, "valence_spin_splitting_coefficient_α_eV_Å": 0, "conduction_spin_splitting_meV": 0, "conduction_spin_splitting_coefficient_α_eV_Å": 0}, "structure": {"cell": {"a": 6.046, "b": 8.536, "c": 6.118}, "sites": [["Ba", "4e", 0, 0.25, 0.4953], ["Pb", "4a", 0, 0, 0], ["O", "4e", 0, 0.25, 0.9352], ["O", "8g", 0.25, 0.0361, 0.25]], "relaxed_in": "r²SCAN", "starting_structure": "a calculated one from the Materials Project"}, "ground_state": {"method": "r²SCAN", "program": "dft", "energy_above_hull_meV_per_atom": 0, "magnetic_order": "none"}, "notes_on_the_results": {"notes": ["Without the coupling, neither edge is a threefold level that lies clear of the other bands, so no split-off energy is given.", "The remaining notes are on the crystal's structure and ground state.", "The crystal's relaxation began in space group C2/m with 10 atoms in the primitive cell, and ended within 0.03 Å of the higher symmetry of space group Imma.", "In r²SCAN, a gap as narrow as this crystal's is often half the real one, or less."]}, "run_times": {"this_property": ["r²SCAN+SOC single point with band energies (10 atoms, 5×5×5 k-mesh, with a search for the band edges over many further k-points): 14 s on 16 vCPUs (AMD EPYC)."]}}